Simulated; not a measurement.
{"formula": "La4Cu6MgS10", "space_group": "P-1", "property": "electronic permittivity and Born charges", "method": {"name": "HSE06 perturbation theory, with the ions held, on the structure from r²SCAN", "program": "dft", "known_error": "In our tests of HSE06 on 19 crystals without moments, the electronic permittivity was typically 2% from the measured one, and at worst 35% too low."}, "notes": ["The indices and the reflectance, at normal incidence, hold well below the gap and above the vibrations, and the polarisability is by Clausius and Mossotti's relation. A single permittivity is a mean over directions, and the single index and the reflectance follow from the mean electronic permittivity. The principal indices are listed lowest first, and the birefringence is their spread.", "Tensors have x along a and y in the plane of a and b, and a Born tensor is that of the atom at its site's listed position, with a row for each direction of the field. An element's sites are numbered in the structure's order.", "The structure's stability wasn't tested in HSE06.", "The remaining notes are on the crystal's structure and ground state.", "r²SCAN puts Cu's and Ag's filled d levels too high, so such a compound's gap is typically 0.6 to 1.1 eV too narrow, and can close."], "caution": "Some of these results are doubtful; see the notes after them.", "structure": {"cell": {"a": 6.612, "b": 7.306, "c": 8.825, "alpha": 83.71, "beta": 74.27, "gamma": 90}, "sites": [["La", "2i", 0.2231, 0.4269, 0.672], ["La", "2i", 0.4409, 0.0902, 0.2529], ["Cu", "2i", 0.0577, 0.8399, 0.5503], ["Cu", "2i", 0.1666, 0.4044, 0.0735], ["Cu", "2i", 0.2795, 0.7014, 0.1556], ["Mg", "1a", 0, 0, 0], ["S", "2i", 0.0311, 0.9123, 0.2838], ["S", "2i", 0.18, 0.4067, 0.3317], ["S", "2i", 0.182, 0.6921, 0.919], ["S", "2i", 0.3697, 0.2049, 0.9259], ["S", "2i", 0.4104, 0.7707, 0.4996]], "relaxed_in": "r²SCAN", "starting_structure": "a guess, made by putting other elements into another crystal's structure, and relaxing or resizing it with learned potentials"}, "values": {"electronic_permittivity": 7.22, "refractive_index": 2.69, "principal_refractive_indices": [2.647, 2.698, 2.716], "birefringence": 0.069, "reflectance_below_the_gap": 0.209, "electronic_polarisability_Å3_per_formula_unit": 65.6, "electronic_permittivity_tensor": [[7.04, 0, -0.1], [0, 7.31, 0.05], [-0.1, 0.05, 7.31]], "born_charges_e": [{"site": "La1", "mean": 4.46, "tensor": [[4.36, -0.06, 0.05], [-0.17, 4.59, -0.06], [-0.03, 0.31, 4.45]]}, {"site": "La2", "mean": 4.37, "tensor": [[4.32, 0.09, -0.15], [0.29, 4.65, -0.05], [-0.23, -0.23, 4.14]]}, {"site": "Cu1", "mean": 0.73, "tensor": [[0.51, 0.02, 0.05], [0.06, 0.74, 0.19], [0.03, 0.13, 0.93]]}, {"site": "Cu2", "mean": 0.64, "tensor": [[0.68, 0.11, 0.02], [0.19, 0.69, -0.13], [0.13, -0.08, 0.54]]}, {"site": "Cu3", "mean": 0.79, "tensor": [[0.64, -0.02, 0.03], [-0.13, 0.78, -0.03], [-0.01, -0.04, 0.95]]}, {"site": "Mg", "mean": 2.52, "tensor": [[2.49, 0.12, 0.23], [-0.07, 2.59, 0.01], [0.21, -0.25, 2.49]]}, {"site": "S1", "mean": -2.46, "tensor": [[-2.39, -0.57, -0.16], [-0.67, -2.61, -0.03], [-0.1, 0.03, -2.36]]}, {"site": "S2", "mean": -2.38, "tensor": [[-2.4, 0.49, -0.17], [0.6, -2.43, -0.03], [-0.15, -0.04, -2.32]]}, {"site": "S3", "mean": -2.43, "tensor": [[-2.22, -0.48, 0.3], [-0.43, -2.65, -0.09], [0.26, -0.24, -2.41]]}, {"site": "S4", "mean": -2.37, "tensor": [[-2.34, 0.29, -0.21], [0.26, -2.27, 0], [-0.12, 0.01, -2.49]]}, {"site": "S5", "mean": -2.62, "tensor": [[-2.4, 0.07, 0.11], [0.02, -2.78, 0.22], [0.11, 0.29, -2.67]]}]}, "ground_state": {"method": "r²SCAN", "program": "dft", "energy_above_hull_meV_per_atom": 5, "magnetic_order": "none"}, "notes_on_the_results": {"notes": ["Those differ slightly, which adds to the error of any difference between the runs, and can by itself fail a check.", "The field's first k-mesh was too coarse, so HSE06's response is from a finer one."]}, "run_times": {"this_property": ["HSE06 single point (21 atoms, 12 k-points): 17 s on 16 vCPUs (AMD EPYC).", "HSE06 DFPT permittivity and Born charges with their ground state (21 atoms, 12 k-points): 25 min on 16 vCPUs (Intel Xeon).", "r²SCAN DFPT permittivity and Born charges with their ground state (21 atoms, 12 k-points): 3.5 min on 16 vCPUs (Intel Xeon).", "r²SCAN DFPT permittivity and Born charges with their ground state (21 atoms, 48 k-points, further k-points of its own for the field's response): 46 s on 16 vCPUs (AMD EPYC).", "HSE06 DFPT permittivity and Born charges with their ground state (21 atoms, 48 k-points, further k-points of its own for the field's response): 4.2 min on 32 vCPUs (AMD EPYC).", "Together these used 10 vCPU-hours."]}}